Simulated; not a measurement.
{"formula": "Ca3GaAlSi2", "space_group": "Imm2", "property": "plasma frequency and Fermi velocity", "method": {"name": "r²SCAN", "program": "The DFT code and BoltzTraP2 26.3.1", "known_error": "In our tests on 28 metals, its plasma frequencies missed the measured ones by 13% in the median and were mostly too high, most of all in the magnets Fe and FeSn, at 1.7 and 2.6 times the measured."}, "notes": ["BoltzTraP2 interpolated the bands from 214 irreducible k-points. The sums over the Fermi surface are at 300 K, without spin–orbit coupling. The plasma frequency is Drude's, unscreened. All electrons are taken to have one mean free path λ, which isn't calculated. Correlations that make electrons heavier are left out."], "values": {"plasma_frequency_eV": 2.67, "rms_fermi_velocity_1e5_m_per_s": 5.27, "resistivity_times_mean_free_path_1e-16_ohm_m2": 37.1, "lowest_plasma_frequency_eV": 1.08, "highest_plasma_frequency_eV": 3.28, "resistivity_times_mean_free_path_along_best_axis_1e-16_ohm_m2": 22.4, "resistivity_times_mean_free_path_along_worst_axis_1e-16_ohm_m2": 234}, "structure": {"cell": {"a": 4.06, "b": 4.52, "c": 18.281}, "sites": [["Ca", "2a", 0, 0, 0], ["Ca", "2a", 0, 0, 0.3707], ["Ca", "2b", 0, 0.5, 0.6812], ["Ga", "2b", 0, 0.5, 0.117], ["Al", "2b", 0, 0.5, 0.2514], ["Si", "2a", 0, 0, 0.5416], ["Si", "2a", 0, 0, 0.8274]], "relaxed_in": "r²SCAN", "starting_structure": "a calculated one from the Open Quantum Materials Database"}, "ground_state": {"method": "r²SCAN", "program": "dft", "energy_above_hull_meV_per_atom": 0, "magnetic_order": "none"}, "notes_on_the_results": {"notes": ["The plasma frequency is 3.28 eV along a, 3.07 along b and 1.08 along c, with a root mean square of 2.67. On their own k-mesh, these sums have 0.24 states per eV and atom at the Fermi level.", "The resistivity times λ is 22.4 × 10⁻¹⁶ Ω m² along a, 31.5 along b and 234 along c, with a harmonic mean of 37.1."]}, "run_times": {"this_property": ["r²SCAN single point with band energies (7 atoms, 320 k-points, bands at 93 k-points): 21 s on 4 vCPUs (AMD EPYC).", "r²SCAN single point with band energies, 2 runs (7 atoms, 320 k-points): 11 s (bands at 214 k-points) and 15 s (bands at 320 k-points) on 16 vCPUs (AMD EPYC).", "BoltzTraP2, band interpolation and Boltzmann transport, 2 runs (7 atoms, 3 bands): 3 s (93 irreducible k-points) and 3 s (214 irreducible k-points) on 4 vCPUs (Intel Xeon).", "Together these used 8.7 vCPU-minutes."]}}